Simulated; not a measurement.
{"formula": "InAlTe3", "space_group": "Cc", "property": "point defect", "of": {"defect": "In on Al's site"}, "method": {"name": "HSE06 supercell at one k-point, with the atoms held where r²SCAN+rVV10 left them after a search in PBEsol, and corrected for its size", "program": "VASP 6.6.1, with our DFT code for the band gap and the permittivities, and pydefect 0.10.1 for the correction"}, "notes": ["Charges from +2 to −2 were calculated, in a supercell of 50 atoms whose images lie 11.8 Å apart. There, at one mean-value k-point, away from Γ, VASP relaxed 16 defect structures with PBEsol, and then, with r²SCAN+rVV10, the best at each charge that the defect held. A relaxation stops, often at its first step in the second functional, once it is predicted to gain under 4 meV more in the first or 8 meV in the second, and that gain is counted. One that runs out of steps may have up to 50 meV left. The size correction (after Kumagai and Oba) uses a static permittivity of 10.4 to 13.3 by axis.", "An electron that might trap itself beside it wasn't sought. Only the nearest neighbours are listed, so longer bonds may be left out.", "The remaining notes are on the crystal's structure and ground state.", "The gap in r²SCAN+rVV10 is typically 20 to 30% too narrow, by our tests.", "With spin–orbit coupling a gap in r²SCAN+rVV10 is usually too narrow, so it needn't be nearer the real one than the gap without."], "structure": {"cell": {"a": 7.405, "b": 13.027, "c": 7.349, "beta": 106.73}, "sites": [["In", "4a", 0, 0.2481, 0], ["Al", "4a", 0.0296, 0.4167, 0.5079], ["Te", "4a", 0.3629, 0.0712, 0.6335], ["Te", "4a", 0.3873, 0.4259, 0.6466], ["Te", "4a", 0.4001, 0.2603, 0.0996]], "relaxed_in": "r²SCAN+rVV10", "starting_structure": "a calculated one, made by putting other elements into a structure from the Materials Project or the Crystallography Open Database and relaxing it with the learned potential PET-OMat"}, "values": {"host_band_gap_eV": 1.6, "stable_charges": [0], "transition_levels": []}, "ground_state": {"method": "r²SCAN+rVV10", "program": "our DFT code", "energy_above_hull_meV_per_atom": 0, "magnetic_order": "none"}, "notes_on_the_results": {"notes": ["VASP then ran HSE06 on one of the defect's structures and on the perfect cell, with the atoms held. Those are the states that were stable in r²SCAN or might become so, and the hybrid hasn't tested any other charge. The valence-band top is the perfect cell's highest level, moved by r²SCAN's step from its k-point to the true top, and the gap of 1.6 eV is HSE06's by our DFT code. These values leave out spin–orbit coupling, which narrows the ground state's gap by 0.14 eV.", "The defect is neutral at every Fermi level, with no level found in the gap. No positive state was found to be stable in the gap. No negative state was found to be stable in the gap.", "Counting from the valence-band top, the study from r²SCAN+rVV10's energies, in the same gap, has no level in the gap.", "At a charge of 0, it has 4 Te at 2.72 to 2.84 Å, where Al had 4 Te at 2.55 to 2.68 Å."], "on_the_method": {"known_error": "This sort of defect wasn't checked systematically, but donors' levels deeper than 0.1 eV were 0.3 eV from measured ones on average, and anion vacancies' 0.5 eV."}}, "run_times": {"this_property": ["Our DFT code, r²SCAN single point, 2 runs (10 atoms): 8 s (3×3×3 k-mesh) and 29 s (5×5×5 k-mesh) on 4 vCPUs (Intel Xeon 6975P-C).", "Our DFT code, r²SCAN single point with band energies, 2 runs (10 atoms, 3×3×3 k-mesh): 10 s (bands at 26 k-points) and 93 s (bands at 79 k-points) on 4 vCPUs (AMD EPYC).", "Our DFT code, r²SCAN single point with band energies (10 atoms, 3×3×3 k-mesh, bands at 17 k-points): 6 s on 16 vCPUs (Intel Xeon).", "Our DFT code, HSE06 single point with band energies (10 atoms, 45 k-points, bands at 4 k-points): 2.6 min on 16 vCPUs (AMD EPYC).", "Our DFT code, r²SCAN single point with band energies (10 atoms, 4×4×4 k-mesh, bands at 4 k-points): 19 s on 4 vCPUs (AMD EPYC).", "Our DFT code, r²SCAN DFPT Γ-point phonons, permittivity and Born charges with their ground state (10 atoms, 45 k-points, 5×5×5 k-mesh for the density and further k-points of its own for the field's response): 2.6 min on 16 vCPUs (AMD EPYC).", "pydefect, finite-size charge corrections, 14 runs: 2 to 3 s each on 4 vCPUs (AMD EPYC), summing to 41 s.", "Its runs, timed or not, include those on the perfect crystal, and the semilocal search for the defect's structures."]}}